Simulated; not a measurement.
{"title": "Diffusion of In through NiSi, by Si vacancies", "series": ["Guests in NiSi, on the Si site", "In in silicides, on a non-metal's site"], "method": "Plane-wave PAW DFT in our DFT code, in a neutral periodic cell of the ideal crystal, of fixed size, at 0 K, with no zero-point energy or spin–orbit coupling. The learned potential PET-MAD-S 1.6 proposed starting structures, and gives none of the values. r²SCAN relaxed them with quicker settings: a 2×2×2 k-mesh, a smearing of 0.2 eV, coarser grids, larger cores for a host's late metals, and plane waves that fade out around 390 eV. r²SCAN's energies are single points at those structures, on a 6×6×6 mesh (interpolated from a coarser one) with that cutoff at 510 eV and a search for lower electronic and magnetic states, and are extrapolated from a smearing of 0.1 eV to none. PBEsol, RPBE and optB86b-vdW gave single points on the coarse mesh, with spin only where r²SCAN has moments and with those structures stretched to each one's own lattice, and take r²SCAN's correction for the mesh.", "search": "The potential found 19 forms and tried 90 paths between them. r²SCAN then made 16 relaxations, screened the saddles that could matter by single points, and made 8 climbing-image elastic bands, from bent starts. No saddle's vibrations were calculated. The search allows one vacancy, within 4.8 Å of the guest, and at most one host atom on a wrong site, so it leaves out clusters of vacancies. This is diffusion through the perfect lattice, while in a real film grain boundaries are often much faster.", "definitions": "The migration barrier is the highest saddle of the lowest path found on which the guest can travel without end, over the defect's lowest form. The pair has to travel as a whole, so the vacancy must also get round the guest, or leave it and come back. A binding energy is positive where the two attract. The activation energies are the highest saddle over the lone guest on its site, with and without the cost of making the vacancy, and hold at low temperature while few guests are paired. But where a vacancy costs less than the binding energy, most guests on these sites are paired in equilibrium, so the one with equilibrium vacancies counts from the pair, and equals the migration barrier. Clusters aren't allowed for. A guest that prefers another sort of site has to pay that difference too. A removed host atom goes to a reservoir at either of two limits. Each is where the host meets that pure element (face-centred cubic Ni; diamond-cubic Si) or, if that comes first, where the other element's vacancies cost nothing. Each method has its own limits, which are named as in r²SCAN. These are outer bounds, which ignore antisites, the host's other compounds and any that the guest would form. A relaxation volume is by how much the defect would swell the crystal at a fixed shape (which the bulk modulus also assumes), and directions are on the conventional cell's three axes.", "known_errors": "Against measurements, the main method's activation energies with equilibrium vacancies, taken at a pure element's chemical potential or midway between the two and not at these records' narrower limits, were 51% off on average (2.25 eV, and at worst 101% too high, for Mo in MoSi₂) for 10 cases in TiC, ZrC, NbC, NiAl, MoSi₂, TiSi₂, CoSi₂ and TiN, and 9 were too high. That misses our mark for the values. The other functionals erred alike. The cell's size and the search's limits explain a part. The rest, which wasn't tested, is probably that real samples are off stoichiometry, and diffuse by clusters of defects or along boundaries. So diffusion in a real film may be many decades faster. The barrier wasn't checked apart from the other terms. In tests, a final mesh 1.6 times as dense moved 9 barriers by 0.01 eV on average (0.4% of their size, and 0.03 eV at most), and 21 vacancies' formation energies by 0.03 eV on average (1.4% of their size, and 0.13 eV at most). Cells of twice the size moved 14 barriers by 0.09 eV on average (3.0% of their size, and 0.39 eV at most), and 12 vacancies' formation energies by 0.07 eV on average (2.3% of their size, and 0.29 eV at most). VASP in our DFT code's place moved 7 barriers by 0.01 eV on average (0.3% of their size, and 0.02 eV at most), and 4 vacancies' formation energies by 0.01 eV on average (0.3% of their size, and 0.02 eV at most). The search can miss a lower path or form. Of 53 routes that a test searched again, twice as hard and with other potentials, 4 ended with a saddle or a resting form over 0.1 eV lower, and 2 with one that much higher, by up to 23% of the barrier. Binding energies are less sure in proportion. The denser mesh moved 7 of them by 0.03 eV on average (9% of their size, and 0.06 eV at most), and the larger cells moved 10 by 0.04 eV (10%, and 0.14 eV at most).", "doubts": ["Some of these results are doubtful; see the notes after them."], "host": {"name": "NiSi", "structure": "MnP type", "space_group": "Pnma (62)", "r²SCAN lattice constants, Å": [5.113, 3.343, 5.57], "r²SCAN bulk modulus, GPa": 182, "supercell": "96 sites, at least 11.14 Å from their images", "formation energy, eV per atom": {"r²SCAN": -0.47, "PBEsol": -0.59, "RPBE": -0.46, "optB86b-vdW": -0.49}, "r²SCAN mean Bader charges, e": {"Ni": -0.53, "Si": 0.53}, "r²SCAN chemical potentials, in eV from the pure elements'": {"Ni-rich": {"Ni": 0.0, "Si": -0.95}, "Si-rich": {"Ni": -0.95, "Si": 0.0}}}, "values": {"migration barrier, eV": {"r²SCAN": 1.5, "PBEsol": 1.6, "RPBE": 1.39, "optB86b-vdW": 1.48}, "vacancy's formation energy, eV": {"against pure Si": {"r²SCAN": 1.65, "PBEsol": 2.08, "RPBE": 1.49, "optB86b-vdW": 1.74}, "Ni-rich": {"r²SCAN": 0.7, "PBEsol": 0.9, "RPBE": 0.56, "optB86b-vdW": 0.76}, "Si-rich": {"r²SCAN": 1.65, "PBEsol": 2.08, "RPBE": 1.49, "optB86b-vdW": 1.74}}, "activation energy with equilibrium vacancies, eV": {"Ni-rich": {"r²SCAN": 1.99, "PBEsol": 2.3, "RPBE": 1.75, "optB86b-vdW": 2.08}, "Si-rich": {"r²SCAN": 2.94, "PBEsol": 3.48, "RPBE": 2.68, "optB86b-vdW": 3.06}}, "binding energy of the lowest pair, eV": {"r²SCAN": 0.22, "PBEsol": 0.2, "RPBE": 0.2, "optB86b-vdW": 0.17}, "activation energy at a fixed concentration of vacancies, eV": {"r²SCAN": 1.29, "PBEsol": 1.4, "RPBE": 1.19, "optB86b-vdW": 1.32}, "r²SCAN binding energy of a pair 4.51 Å apart, partly with the quicker settings, eV": -0.01, "the path's highest hop that moves the guest": {"in which": "the guest moves 2.17 Å", "its top over the lowest pair, eV": {"r²SCAN": 0.43, "PBEsol": 0.42, "RPBE": 0.36, "optB86b-vdW": 0.42}}, "directions": "That barrier is for travel along [0 1 0] or any equivalent. A vacancy that goes further than 4.8 Å from the guest wasn't tried, and might open more directions at that barrier.", "migration barrier in all three dimensions (an upper bound), eV": {"r²SCAN": 1.75, "PBEsol": 1.89, "RPBE": 1.61, "optB86b-vdW": 1.73}, "agreement": "r²SCAN, PBEsol, RPBE and optB86b-vdW put the migration barrier from 1.39 to 1.60 eV, a spread of 14% of r²SCAN's value."}, "rates": {"about": "Each is log₁₀ of a rate in s⁻¹, as ν exp(−E/kT) with that functional's energy. ν is 4.9 THz, the frequency in a sine-shaped well of the limiting hop's r²SCAN height, length and mass. That leaves out the entropy and the number of equivalent hops, which can add two or more decades, and an error of 0.1 eV is 0.75 decades at 400 °C.", "one pair's passages over the highest saddle": {"100 °C": {"r²SCAN": -7.6, "PBEsol": -8.9, "RPBE": -6.1, "optB86b-vdW": -7.3}, "400 °C": {"r²SCAN": 1.4, "PBEsol": 0.7, "RPBE": 2.3, "optB86b-vdW": 1.6}, "800 °C": {"r²SCAN": 5.6, "PBEsol": 5.2, "RPBE": 6.2, "optB86b-vdW": 5.7}}}, "the lowest form, in r²SCAN": {"form": "The guest is on a site of Si, 0.25 Å from its centre. Empty site: Si (2.4 Å from the guest).", "guest's nearest atoms' distances, Å": {"Ni": [2.42, 2.49, 2.51, 2.53, 2.56, 2.69], "Si": [2.69, 2.97, 3.09]}, "guest's Bader charge, e": 0.6, "guest's Bader volume, Å³": 15.9, "guest's moment, μB": 0.0, "relaxation volume, Å³": 3.4, "atoms around the guest (x y z from it, Å)": "Ni 0.84 -1.70 -1.51; Ni 0.68 0.31 2.38; Ni -1.92 0.21 1.60; Ni -1.83 -1.61 -0.66; Ni 0.85 2.00 -1.34; Si 1.69 1.86 0.95; Ni -1.80 1.91 -0.62; Si 2.33 0.15 -1.84; Si -0.09 -3.09 0.02; Si -0.84 -1.45 2.76; Si -2.70 0.17 -1.85; Si -0.91 -1.52 -2.85; Si -0.87 1.89 -2.78; Ni 0.71 0.20 -3.41"}, "the highest saddle, in r²SCAN": {"on a hop in which": "an atom of Si moves 3.28 Å", "that atom's nearest atoms' distances, Å": {"Ni": [2.15, 2.17, 2.19, 2.31], "Si": [2.3, 2.51]}, "guest's nearest atoms' distances, Å": {"Ni": [2.43, 2.49, 2.51, 2.52, 2.55, 2.69], "Si": [2.7, 3.0, 3.11]}, "guest's Bader charge, e": 0.61, "guest's Bader volume, Å³": 15.9, "guest's moment, μB": 0.0, "relaxation volume, Å³": 8.1, "atoms around the guest (x y z from it, Å)": "Ni 0.85 -1.69 -1.52; Ni 0.66 0.40 2.37; Ni -1.93 0.23 1.59; Ni -1.80 -1.63 -0.68; Ni 0.87 1.98 -1.35; Ni -1.80 1.90 -0.62; Si 1.73 1.86 0.92; Si 2.34 0.13 -1.86; Si -0.06 -3.11 0.00; Si -0.88 -1.43 2.74; Si -2.66 0.16 -1.86; Si -0.89 -1.53 -2.88; Si -0.86 1.88 -2.79; Si -0.17 3.47 0.01"}, "path": {"about": "Energies here are r²SCAN's with the quicker settings, over form A, which is the lowest with the final ones. These hops can be repeated without end, and each round advances the guest by 1.67 Å along [0 1 0] on average.", "forms": {"A": {"energy, eV": 0.0, "form": "The guest is on a site of Si, 0.25 Å from its centre. Empty site: Si (2.4 Å from the guest)."}, "B": {"energy, eV": 0.22, "form": "The guest is on a site of Si, 0.06 Å from its centre. Empty site: Si (4.6 Å from the guest)."}}, "hops": [{"from": "A", "to": "B", "in which": "an atom of Si moves 3.28 Å", "top, eV": 1.5}, {"from": "B", "to": "A", "in which": "an atom of Si moves 3.28 Å", "top, eV": 1.5}, {"from": "A", "to": "A", "in which": "the guest moves 2.17 Å", "top, eV": 0.42}]}, "notes_on_the_results": {"doubts": ["A host atom's hop limits the path, and atoms can take wrong sites well under its top. Cycles with two host atoms on wrong sites weren't tried, so the barrier is an upper bound."]}, "run_times": ["r²SCAN relaxation of the perfect supercell, in our DFT code (96 atoms): 26 s on 16 vCPUs (AMD EPYC).", "r²SCAN single points at the full cutoff, on the fine mesh with a search for lower electronic states, and on the coarse mesh, in our DFT code, 9 runs (95 to 96 atoms): 595 to 1,867 s each on 16 vCPUs (AMD EPYC, AMD EPYC 9755).", "single points in PBEsol, RPBE, optB86b-vdW, in our DFT code, 4 runs (95 to 96 atoms): 66 to 1,089 s each on 8 vCPUs (AMD EPYC, Intel Xeon).", "relaxations of a reference crystal or molecule in each functional, in our DFT code, 8 runs (1 to 8 atoms): 6 to 66 s each on 8 vCPUs (AMD EPYC).", "a search for forms and paths with the learned potential PET-MAD-S 1.6, which only proposes structures (95 atoms): 649 s on 8 vCPUs (Intel Xeon).", "a stretch of the search for the lowest path, which is many r²SCAN relaxations and elastic bands, in our DFT code (95 atoms): 2,499 s on 16 vCPUs (Intel Xeon).", "a search for single sites' forms with the learned potential PET-MAD-S 1.6, which only proposes structures, 2 runs (95 to 96 atoms): 81 to 268 s each on 4 vCPUs (AMD EPYC, Intel Xeon).", "r²SCAN relaxations of one site, in our DFT code, 2 runs (95 to 96 atoms): 42 to 129 s each on 8 vCPUs (AMD EPYC)."]}